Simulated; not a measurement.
{"step": "NH3* + I* → NH2* + HI*", "face": "D0₂₃-ZrAl₃(110)", "about": "Part of a network of reactions for the thermal atomic layer deposition of ZrAl3 on itself. The slab was cut from the crystal at rev-vdW-DF2's lattice (a = 4.007, c = 17.296 Å), and is 8.6 Å thick, with its lowest 57% of atoms held and Al outermost. In rev-vdW-DF2 it had the lowest surface energy of 26 endings of 5 low-index faces that aren't polar, each in its smallest cell, at chemical potentials midway between those of the film's equilibria with its two neighbouring solids. In rev-vdW-DF2's tests of this slab with Cl, CO and an adatom, a finer k-mesh than the energies' moved an energy of adsorption by up to 0.03 eV (1.9%), a wider cell (where the site was the same) by 0.01 eV (0.7%), and more held layers by 0.05 eV (3.6%), where the percentages are of those energies' mean size. The film is taken to be this form of the crystal, though it may grow in another, or be amorphous.", "method": "Plane-wave PAW DFT in our DFT code. rev-vdW-DF2 made the structures and vibrations, from starts that learned potentials proposed, and r²SCAN+rVV10, optB88-vdW and RPBE are single points on those structures. optB88-vdW is close kin to rev-vdW-DF2, so their agreement shows little, and RPBE has no dispersion, so it binds large fragments too weakly. A star marks what is adsorbed. Each fragment is alone in its cell on a clean face, where a film that grows is crowded and rough. Energies are electronic, with no zero-point energy unless they say so. The slab is Al66Zr18, with its lowest 48 atoms held, in a cell of 1.47 nm² by 25 Å, with a dipole correction. Its k-mesh is 2×2 shifted for structures and 3×3 shifted for energies, which are extrapolated from a Gaussian smearing of 0.2 eV. Each energy had a search for lower electronic states. rev-vdW-DF2's also tested for a magnet, and the other methods have spin only where it found one. Wavenumbers are with the slab held still, so by the reduced mass the stretch of a bond to one of its atoms is too low, by up to about half where that atom is much the lighter. Reactants and products are each at their lowest found, and apart, from runs that aren't among those timed here. Atoms count as bonded within 1.22 times the sum of their covalent radii plus 0.1 Å, and hollows of different stacking aren't told apart.", "search": "The learned potential PET-MAD began 18 scans and 40 guesses with the bonds half made, and refined the lowest, which it also tried at 24 other places. Another learned potential climbed from 32 copies of the lowest tops. DFT tried 1 of the lowest paths, and a lower one may exist. Moves between sites and conformers are taken to be faster than the step. One calculator jumped between all these structures, which is the likely cause of any warning on its trajectory's energy.", "known_errors": ["Against 15 barriers of small molecules on Ru, Rh, Ir and NiAl, derived from measurements (three are those of functionals that match molecular beams, one of them RPBE), the mean absolute error was 0.41 eV (46% of the mean size) in rev-vdW-DF2, 0.50 (55%) in r²SCAN+rVV10, 0.35 (39%) in optB88-vdW and 0.16 (18%) in RPBE. On average rev-vdW-DF2 put the 7 from the gas 0.56 eV (77%) too low, the 5 splittings on the surface 0.29 eV (31%) too low and the 3 recombinations 0.28 eV (22%) too high. In rev-vdW-DF2, 29 differences between them of over 0.2 eV (0.87 on average) were 58% off, and 86% had the right sign. So rev-vdW-DF2 missed our pass mark (0.2 eV and 25%, with differences under 50% off and 85% right in sign). RPBE met it. Trends between faces are barely tested. No measured case had a halogen, a precursor or a large ligand, or was on Mo or a silicide.", "A random 162 steps were searched again on PET-MAD alone, about three times as hard and from another seed. In rev-vdW-DF2 its top was over 0.1 eV lower (about 14% of a typical barrier) in 24, and that much higher in 11. Only 10 of the lower ones were converged saddles that lead to the products, and those were at most 0.5 eV lower.", "As a test of the program alone, VASP made r²SCAN+rVV10 single points on the same structures for 1099 steps of smaller fragments without spin. Its barriers differed from our DFT code's by a mean 0.004 eV (0.6% of their mean size), and by at most 0.03."], "outcome": "The top is a saddle that was converged on DFT's forces, with a negative curvature along its mode. DFT relaxations from its two sides gave the structures before and after it. Those could stop at 0.05 eV/Å, so either may be a shelf and no true minimum.", "top_above_the_reactants_eV": {"r²SCAN+rVV10": 2.1, "optB88-vdW": 1.89, "RPBE": 2.01}, "reaction_energy_eV": {"rev-vdW-DF2": 1.0, "r²SCAN+rVV10": 1.11, "optB88-vdW": 0.98, "RPBE": 1.09, "range": "0.13 eV, 12% of their mean size (0.13 eV without RPBE)", "signs": "agree"}, "rates": {"about": "By transition-state theory, at kT/h over the highest in free energy of the top and the two sides, with no tunnelling, diffusion or count of equivalent paths. Where two fragments meet, a constant is per site, and is to be multiplied by both coverages. The adsorbate's atoms vibrate harmonically on a rigid slab, with imaginary modes and those under 50 cm⁻¹ raised to that, which understates the entropy of what is loosely bound.", "°C": [200, 300, 400], "forward": {"rev-vdW-DF2_zero_point_change_to_the_top_eV": -0.18, "rev-vdW-DF2_prefactor_over_the_top_at_300_°C_per_s": "6.8e+11", "log10_rate_constant_per_s": {"rev-vdW-DF2": [-6.6, -3.4, -1.1], "r²SCAN+rVV10": [-8.6, -5.0, -2.5], "optB88-vdW": [-6.4, -3.2, -0.9], "RPBE": [-7.6, -4.2, -1.8], "range": [2.2, 1.8, 1.6], "range_without_RPBE": [2.2, 1.8, 1.6]}}, "backward": {"rev-vdW-DF2_zero_point_change_to_the_top_eV": 0.0, "rev-vdW-DF2_prefactor_over_the_top_at_300_°C_per_s": "5.5e+12", "log10_rate_constant_per_s": {"rev-vdW-DF2": [2.9, 4.6, 5.9], "r²SCAN+rVV10": [2.1, 4.0, 5.3], "optB88-vdW": [3.0, 4.7, 5.9], "RPBE": [3.0, 4.7, 5.9], "range": [0.9, 0.7, 0.6], "range_without_RPBE": [0.9, 0.7, 0.6]}}}, "in_rev-vdW-DF2": {"apart": {"NH3*": "N to 1 Al", "I*": "I to 2 Al", "HI*": "no bond to the slab", "NH2*": "N to 2 Al"}, "along_the_path": {"before": {"eV_against_the_top_on_the_structures_mesh": -1.71, "parting_N1–H4_Å": 1.04, "forming_H4–I5_Å": 2.57, "bonded": "N to 1 Al; I to 1 Al"}, "top": {"eV_against_the_top_on_the_structures_mesh": 0.0, "parting_N1–H4_Å": 1.79, "forming_H4–I5_Å": 1.73, "bonded": "N to 2 Al; I to 1 Al"}, "after": {"eV_against_the_top_on_the_structures_mesh": -0.24, "parting_N1–H4_Å": 2.72, "forming_H4–I5_Å": 1.63, "bonded": "N to 2 Al"}}, "at_the_top": {"bonds_to_the_slab_Å": {"N1–Al(s)": [1.96, 2.45], "I5–Al(s)": [3.13]}, "own_bonds_Å": {"N1–H2": 1.03, "N1–H3": 1.02, "H4–I5": 1.73}, "bader_charge_e": -0.84, "bader_charges_e": {"N1": -1.47, "H2": 0.37, "H3": 0.36, "H4": 0.08, "I5": -0.19}, "work_function_eV": {"clean": 4.21, "with_it": 4.05}, "largest_move_of_a_slab_atom_Å": 0.12, "wavenumbers_cm-1": "334i 18 37 52 128 404 486 562 580 700 826 1340 1474 3332 3439", "structure_Å": "N1 0.00 0.00 1.43; H2 0.74 -0.43 1.98; H3 -0.41 0.79 1.93; H4 -1.16 -1.08 2.25; I5 -2.35 -2.20 2.82; Al(s) 1.22 1.30 -0.26; Al(s) -0.74 -0.71 -0.24; Al(s) -2.75 -2.72 -0.24"}}, "run_times": ["a search for a fragment's poses with the learned potential PET-MAD (88 atoms): 113 s on 16 vCPUs (Intel Xeon).", "a search for a step's saddles with the learned potential PET-MAD (89 atoms): 1,869 s on 16 vCPUs (Intel Xeon).", "rev-vdW-DF2 search for a saddle and its ends in our DFT code, with the learned potential PET-MAD choosing the steps, 2 runs (89 atoms): 721 to 1,012 s each on 16 vCPUs (Intel Xeon).", "rev-vdW-DF2 relaxation of a slab in our DFT code (84 atoms): 34 s on 16 vCPUs (Intel Xeon).", "rev-vdW-DF2 single point on a slab in our DFT code, with a search for lower electronic states, 3 runs (84 to 89 atoms): 63 to 284 s each on 16 vCPUs (AMD EPYC, Intel Xeon).", "r²SCAN+rVV10 single point on a slab in our DFT code, with a search for lower electronic states, 2 runs (84 to 89 atoms): 99 to 114 s each on 16 vCPUs (AMD EPYC).", "optB88-vdW single point on a slab in our DFT code, with a search for lower electronic states, 2 runs (84 to 89 atoms): 47 to 56 s each on 16 vCPUs (AMD EPYC).", "RPBE single point on a slab in our DFT code, with a search for lower electronic states, 2 runs (84 to 89 atoms): 30 to 31 s each on 16 vCPUs (AMD EPYC).", "searches for saddles and their ends with a learned potential, and not DFT (89 atoms): 8 s on one shared H100.", "rev-vdW-DF2 force constants of an adsorbate by finite differences in our DFT code (89 atoms): 359 s on 16 vCPUs (AMD EPYC)."]}